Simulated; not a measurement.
{"formula": "Li4OsTcO6", "space_group": "C2", "property": "altermagnetism and spin splitting", "method": {"name": "r²SCAN", "program": "dft", "known_error": "Its classing of a given order agreed with a second analysis for all 137 antiferromagnets in our tests, so it is as sure as the calculated order and structure."}, "notes": ["These values belong to the calculated collinear order, which may well not be the real one, and another order would have others.", "In the calculated order, spins are opposed in half of the Tc–Tc pairs at 4.93 Å and in all at 5.19 Å. The real crystal's pattern can be another.", "The values leave out spin–orbit coupling.", "The remaining notes are on the crystal's structure and ground state.", "The magnetic orders were compared without spin–orbit coupling, which is strong on Os, and can change which is lowest.", "r²SCAN can choose the wrong magnetic order, or give one to a crystal that really has none."], "caution": "The crystal's structure or ground state is in some doubt; see the notes after the results.", "structure": {"cell": {"a": 5.188, "b": 8.374, "c": 5.227, "beta": 109.96}, "sites": [["Li", "2a", 0, 0.0024, 0], ["Li", "2a", 0, 0.3342, 0], ["Li", "2a", 0, 0.6633, 0], ["Li", "2b", 0, 0.5, 0.5], ["Os", "2b", 0, 0.1494, 0.5], ["Tc", "2b", 0, 0.8493, 0.5], ["O", "4c", 0.2455, 0.4997, 0.2349], ["O", "4c", 0.2479, 0.3249, 0.7224], ["O", "4c", 0.2467, 0.6716, 0.7242]], "relaxed_in": "r²SCAN", "starting_structure": "a calculated one from the Open Quantum Materials Database"}, "values": {"is_altermagnet": false, "largest_spin_moment_within_a_sphere_μB": 1.18}, "ground_state": {"method": "r²SCAN", "program": "dft", "energy_above_hull_meV_per_atom": 38, "magnetic_order": "antiferromagnetic"}, "notes_on_the_results": {"notes": ["It isn't an altermagnet, since a translation takes one spin's atoms to the other's, which makes the two spins' bands the same at every k-point. None of the orders that were searched is one.", "The remaining notes are on the crystal's structure and ground state.", "In its magnetic order, a distortion strains the crystal by up to 0.3% and shifts atoms by up to 0.04 Å, which is averaged out in the structure that is given.", "Without a U, the gap in r²SCAN of a compound with moments on an open d shell can be several times too narrow."]}}